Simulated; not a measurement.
{"series": "on Ge(100)-(2×1), with one OH and one H on each dimer, and every OH on the same side of the row: MCl₃ binds at O–H and loses Cl as HCl", "what_changes": "the central atom M", "about": "These values are gathered from the members' own records, and the series may have further members that aren't given here. A pair of members is compared in the methods that have both. The methods disagree on it if two put it in opposite orders, each by more than any stated margin, and it's otherwise too close to tell if one is within that margin. Signs are counted likewise. A percentage is null where the mean size is within the margin. Agreement between methods doesn't show that they're right.", "quantities": [{"quantity": "the barrier from the lowest earlier minimum on the surface to the saddle, in eV", "methods_and_checks": ["Plane-wave PAW DFT on slabs in the DFT code, with no zero-point terms. A learned potential proposed the structures, r²SCAN+rVV10 converged them, and any other method is a single point on those. This sort of step missed our check against measurements. Against 4 measured apparent activation energies, of silanes with silica's OH and of water with Al–CH₃, with zero-point terms added, r²SCAN+rVV10 was off by 0.27 eV on average (31% of their mean size), and too low in 2. On the same structures the error was 0.26 eV (30%) in HSE06-D3(BJ), 0.28 eV (33%) in rev-vdW-DF2, 0.48 eV (56%) in RPBE. Of 5 differences over 0.3 eV between those cases, r²SCAN+rVV10 had the right sign in 3, and was off by 0.45 eV (55%) on average. One reference was measured in supercritical CO₂, and one is our slope through two measured rates. No barrier of a metal precursor, or on a nitride, was checked. As a rough test of energies, one molecule's ligand exchanges in r²SCAN+rVV10 released this share of a whole cycle's measured heat, which includes the film's condensation: 72% for Al₂O₃. RPBE has no dispersion term, so can put a state that dispersion binds, as it does a large adsorbed molecule, far too high. The methods' agreement is therefore also counted without it. A value “on a cluster” is a hybrid's on the slab, corrected to the named method on a cluster that is cut from it, and so isn't independent of that hybrid's."], "members": [{"member": "Al (monomer)", "r²SCAN+rVV10": 0.89, "CCSD(T) on a cluster": 0.99, "HSE06-D3(BJ)": 0.95, "rev-vdW-DF2": 0.85, "RPBE": 1.03, "ωB97M-V": 1.01}, {"member": "B", "r²SCAN+rVV10": 0.95, "CCSD(T) on a cluster": 1.04, "HSE06-D3(BJ)": 0.99, "rev-vdW-DF2": 0.88, "RPBE": 0.96, "ωB97M-V": 0.96}], "agreement": {"margin": 0.03, "all methods but CCSD(T) on a cluster and RPBE": {"on_each_member's_sign": {"agree": 2, "disagree": 0}, "on_each_pair's_order": {"agree": 0, "disagree": 1}}, "all methods": {"on_each_member's_sign": {"agree": 2, "disagree": 0}, "on_each_pair's_order": {"agree": 0, "disagree": 1}}, "HSE06-D3(BJ) against r²SCAN+rVV10": {"on_each_member's_sign": {"agree": 2, "disagree": 0}, "on_each_pair's_order": {"agree": 1, "disagree": 0}, "mean_difference": 0.05, "mean_absolute_difference_as_percent_of_the_mean_size": 5.4, "mean_absolute_difference_in_changes_between_members_as_percent_of_their_mean_size": 33.3}, "rev-vdW-DF2 against r²SCAN+rVV10": {"on_each_member's_sign": {"agree": 2, "disagree": 0}, "on_each_pair's_order": {"agree": 0, "disagree": 0, "too_close_to_tell": 1}, "mean_difference": -0.055, "mean_absolute_difference_as_percent_of_the_mean_size": 6.0, "mean_absolute_difference_in_changes_between_members_as_percent_of_their_mean_size": 50.0}, "ωB97M-V against r²SCAN+rVV10": {"on_each_member's_sign": {"agree": 2, "disagree": 0}, "on_each_pair's_order": {"agree": 0, "disagree": 1}, "mean_difference": 0.065, "mean_absolute_difference_as_percent_of_the_mean_size": 7.1, "mean_absolute_difference_in_changes_between_members_as_percent_of_their_mean_size": 183.3}, "CCSD(T) on a cluster against r²SCAN+rVV10": {"on_each_member's_sign": {"agree": 2, "disagree": 0}, "on_each_pair's_order": {"agree": 1, "disagree": 0}, "mean_difference": 0.095, "mean_absolute_difference_as_percent_of_the_mean_size": 10.3, "mean_absolute_difference_in_changes_between_members_as_percent_of_their_mean_size": 16.7}, "RPBE against r²SCAN+rVV10": {"on_each_member's_sign": {"agree": 2, "disagree": 0}, "on_each_pair's_order": {"agree": 0, "disagree": 1}, "mean_difference": 0.075, "mean_absolute_difference_as_percent_of_the_mean_size": 8.2, "mean_absolute_difference_in_changes_between_members_as_percent_of_their_mean_size": 216.7}}}, {"quantity": "the largest rise on the whole way from the reactants to the products, any desorption included, in eV", "methods_and_checks": ["Plane-wave PAW DFT on slabs in the DFT code, with no zero-point terms. A learned potential proposed the structures, r²SCAN+rVV10 converged them, and any other method is a single point on those. This sort of step missed our check against measurements. Against 4 measured apparent activation energies, of silanes with silica's OH and of water with Al–CH₃, with zero-point terms added, r²SCAN+rVV10 was off by 0.27 eV on average (31% of their mean size), and too low in 2. On the same structures the error was 0.26 eV (30%) in HSE06-D3(BJ), 0.28 eV (33%) in rev-vdW-DF2, 0.48 eV (56%) in RPBE. Of 5 differences over 0.3 eV between those cases, r²SCAN+rVV10 had the right sign in 3, and was off by 0.45 eV (55%) on average. One reference was measured in supercritical CO₂, and one is our slope through two measured rates. No barrier of a metal precursor, or on a nitride, was checked. As a rough test of energies, one molecule's ligand exchanges in r²SCAN+rVV10 released this share of a whole cycle's measured heat, which includes the film's condensation: 72% for Al₂O₃. RPBE has no dispersion term, so can put a state that dispersion binds, as it does a large adsorbed molecule, far too high. The methods' agreement is therefore also counted without it. A value “on a cluster” is a hybrid's on the slab, corrected to the named method on a cluster that is cut from it, and so isn't independent of that hybrid's."], "members": [{"member": "Al (monomer)", "r²SCAN+rVV10": 1.12, "CCSD(T) on a cluster": 1.03, "HSE06-D3(BJ)": 1.14, "rev-vdW-DF2": 1.06, "RPBE": 1.03, "ωB97M-V": 1.12}, {"member": "B", "r²SCAN+rVV10": 0.95, "CCSD(T) on a cluster": 1.04, "HSE06-D3(BJ)": 0.99, "rev-vdW-DF2": 0.88, "RPBE": 0.96, "ωB97M-V": 0.96}], "agreement": {"margin": 0.03, "all methods but CCSD(T) on a cluster and RPBE": {"on_each_member's_sign": {"agree": 2, "disagree": 0}, "on_each_pair's_order": {"agree": 1, "disagree": 0}}, "all methods": {"on_each_member's_sign": {"agree": 2, "disagree": 0}, "on_each_pair's_order": {"agree": 0, "disagree": 0, "too_close_to_tell": 1}}, "HSE06-D3(BJ) against r²SCAN+rVV10": {"on_each_member's_sign": {"agree": 2, "disagree": 0}, "on_each_pair's_order": {"agree": 1, "disagree": 0}, "mean_difference": 0.03, "mean_absolute_difference_as_percent_of_the_mean_size": 2.9, "mean_absolute_difference_in_changes_between_members_as_percent_of_their_mean_size": 11.8}, "rev-vdW-DF2 against r²SCAN+rVV10": {"on_each_member's_sign": {"agree": 2, "disagree": 0}, "on_each_pair's_order": {"agree": 1, "disagree": 0}, "mean_difference": -0.065, "mean_absolute_difference_as_percent_of_the_mean_size": 6.3, "mean_absolute_difference_in_changes_between_members_as_percent_of_their_mean_size": 5.9}, "ωB97M-V against r²SCAN+rVV10": {"on_each_member's_sign": {"agree": 2, "disagree": 0}, "on_each_pair's_order": {"agree": 1, "disagree": 0}, "mean_difference": 0.005, "mean_absolute_difference_as_percent_of_the_mean_size": 0.5, "mean_absolute_difference_in_changes_between_members_as_percent_of_their_mean_size": 5.9}, "CCSD(T) on a cluster against r²SCAN+rVV10": {"on_each_member's_sign": {"agree": 2, "disagree": 0}, "on_each_pair's_order": {"agree": 0, "disagree": 0, "too_close_to_tell": 1}, "mean_difference": 0.0, "mean_absolute_difference_as_percent_of_the_mean_size": 8.7, "mean_absolute_difference_in_changes_between_members_as_percent_of_their_mean_size": 105.9}, "RPBE against r²SCAN+rVV10": {"on_each_member's_sign": {"agree": 2, "disagree": 0}, "on_each_pair's_order": {"agree": 1, "disagree": 0}, "mean_difference": -0.04, "mean_absolute_difference_as_percent_of_the_mean_size": 4.8, "mean_absolute_difference_in_changes_between_members_as_percent_of_their_mean_size": 58.8}}}, {"quantity": "the saddle's energy from the gas, in eV", "methods_and_checks": ["Plane-wave PAW DFT on slabs in the DFT code, with no zero-point terms. A learned potential proposed the structures, r²SCAN+rVV10 converged them, and any other method is a single point on those. This sort of step missed our check against measurements. Against 4 measured apparent activation energies, of silanes with silica's OH and of water with Al–CH₃, with zero-point terms added, r²SCAN+rVV10 was off by 0.27 eV on average (31% of their mean size), and too low in 2. On the same structures the error was 0.26 eV (30%) in HSE06-D3(BJ), 0.28 eV (33%) in rev-vdW-DF2, 0.48 eV (56%) in RPBE. Of 5 differences over 0.3 eV between those cases, r²SCAN+rVV10 had the right sign in 3, and was off by 0.45 eV (55%) on average. One reference was measured in supercritical CO₂, and one is our slope through two measured rates. No barrier of a metal precursor, or on a nitride, was checked. As a rough test of energies, one molecule's ligand exchanges in r²SCAN+rVV10 released this share of a whole cycle's measured heat, which includes the film's condensation: 72% for Al₂O₃. RPBE has no dispersion term, so can put a state that dispersion binds, as it does a large adsorbed molecule, far too high. The methods' agreement is therefore also counted without it. A value “on a cluster” is a hybrid's on the slab, corrected to the named method on a cluster that is cut from it, and so isn't independent of that hybrid's."], "members": [{"member": "Al (monomer)", "r²SCAN+rVV10": -1.48, "CCSD(T) on a cluster": -1.36, "HSE06-D3(BJ)": -1.48, "rev-vdW-DF2": -1.34, "RPBE": -0.07, "ωB97M-V": -1.42}, {"member": "B", "r²SCAN+rVV10": -0.5, "CCSD(T) on a cluster": -0.45, "HSE06-D3(BJ)": -0.52, "rev-vdW-DF2": -0.48, "RPBE": 0.71, "ωB97M-V": -0.61}], "agreement": {"margin": 0.03, "all methods but CCSD(T) on a cluster and RPBE": {"on_each_member's_sign": {"agree": 2, "disagree": 0}, "on_each_pair's_order": {"agree": 1, "disagree": 0}}, "all methods": {"on_each_member's_sign": {"agree": 1, "disagree": 1}, "on_each_pair's_order": {"agree": 1, "disagree": 0}}, "HSE06-D3(BJ) against r²SCAN+rVV10": {"on_each_member's_sign": {"agree": 2, "disagree": 0}, "on_each_pair's_order": {"agree": 1, "disagree": 0}, "mean_difference": -0.01, "mean_absolute_difference_as_percent_of_the_mean_size": 1.0, "mean_absolute_difference_in_changes_between_members_as_percent_of_their_mean_size": 2.0}, "rev-vdW-DF2 against r²SCAN+rVV10": {"on_each_member's_sign": {"agree": 2, "disagree": 0}, "on_each_pair's_order": {"agree": 1, "disagree": 0}, "mean_difference": 0.08, "mean_absolute_difference_as_percent_of_the_mean_size": 8.1, "mean_absolute_difference_in_changes_between_members_as_percent_of_their_mean_size": 12.2}, "ωB97M-V against r²SCAN+rVV10": {"on_each_member's_sign": {"agree": 2, "disagree": 0}, "on_each_pair's_order": {"agree": 1, "disagree": 0}, "mean_difference": -0.025, "mean_absolute_difference_as_percent_of_the_mean_size": 8.6, "mean_absolute_difference_in_changes_between_members_as_percent_of_their_mean_size": 17.3}, "CCSD(T) on a cluster against r²SCAN+rVV10": {"on_each_member's_sign": {"agree": 2, "disagree": 0}, "on_each_pair's_order": {"agree": 1, "disagree": 0}, "mean_difference": 0.085, "mean_absolute_difference_as_percent_of_the_mean_size": 8.6, "mean_absolute_difference_in_changes_between_members_as_percent_of_their_mean_size": 7.1}, "RPBE against r²SCAN+rVV10": {"on_each_member's_sign": {"agree": 1, "disagree": 1}, "on_each_pair's_order": {"agree": 1, "disagree": 0}, "mean_difference": 1.31, "mean_absolute_difference_as_percent_of_the_mean_size": 132.3, "mean_absolute_difference_in_changes_between_members_as_percent_of_their_mean_size": 20.4}}}, {"quantity": "the adsorption energy, in eV", "methods_and_checks": ["Plane-wave PAW DFT on slabs in the DFT code, with no zero-point terms. A learned potential proposed the structures, r²SCAN+rVV10 converged them, and any other method is a single point on those. This sort of step missed our check against measurements. Against 4 measured apparent activation energies, of silanes with silica's OH and of water with Al–CH₃, with zero-point terms added, r²SCAN+rVV10 was off by 0.27 eV on average (31% of their mean size), and too low in 2. On the same structures the error was 0.26 eV (30%) in HSE06-D3(BJ), 0.28 eV (33%) in rev-vdW-DF2, 0.48 eV (56%) in RPBE. Of 5 differences over 0.3 eV between those cases, r²SCAN+rVV10 had the right sign in 3, and was off by 0.45 eV (55%) on average. One reference was measured in supercritical CO₂, and one is our slope through two measured rates. No barrier of a metal precursor, or on a nitride, was checked. As a rough test of energies, one molecule's ligand exchanges in r²SCAN+rVV10 released this share of a whole cycle's measured heat, which includes the film's condensation: 72% for Al₂O₃. RPBE has no dispersion term, so can put a state that dispersion binds, as it does a large adsorbed molecule, far too high. The methods' agreement is therefore also counted without it. A value “on a cluster” is a hybrid's on the slab, corrected to the named method on a cluster that is cut from it, and so isn't independent of that hybrid's."], "members": [{"member": "Al (monomer)", "r²SCAN+rVV10": -2.37, "CCSD(T) on a cluster": -2.34, "HSE06-D3(BJ)": -2.43, "rev-vdW-DF2": -2.19, "RPBE": -1.11, "ωB97M-V": -2.43}, {"member": "B", "r²SCAN+rVV10": -1.45, "CCSD(T) on a cluster": -1.49, "HSE06-D3(BJ)": -1.51, "rev-vdW-DF2": -1.36, "RPBE": -0.25, "ωB97M-V": -1.57}], "agreement": {"margin": 0.03, "all methods but CCSD(T) on a cluster and RPBE": {"on_each_member's_sign": {"agree": 2, "disagree": 0}, "on_each_pair's_order": {"agree": 1, "disagree": 0}}, "all methods": {"on_each_member's_sign": {"agree": 2, "disagree": 0}, "on_each_pair's_order": {"agree": 1, "disagree": 0}}, "HSE06-D3(BJ) against r²SCAN+rVV10": {"on_each_member's_sign": {"agree": 2, "disagree": 0}, "on_each_pair's_order": {"agree": 1, "disagree": 0}, "mean_difference": -0.06, "mean_absolute_difference_as_percent_of_the_mean_size": 3.1, "mean_absolute_difference_in_changes_between_members_as_percent_of_their_mean_size": 0.0}, "rev-vdW-DF2 against r²SCAN+rVV10": {"on_each_member's_sign": {"agree": 2, "disagree": 0}, "on_each_pair's_order": {"agree": 1, "disagree": 0}, "mean_difference": 0.135, "mean_absolute_difference_as_percent_of_the_mean_size": 7.1, "mean_absolute_difference_in_changes_between_members_as_percent_of_their_mean_size": 9.8}, "ωB97M-V against r²SCAN+rVV10": {"on_each_member's_sign": {"agree": 2, "disagree": 0}, "on_each_pair's_order": {"agree": 1, "disagree": 0}, "mean_difference": -0.09, "mean_absolute_difference_as_percent_of_the_mean_size": 4.7, "mean_absolute_difference_in_changes_between_members_as_percent_of_their_mean_size": 6.5}, "CCSD(T) on a cluster against r²SCAN+rVV10": {"on_each_member's_sign": {"agree": 2, "disagree": 0}, "on_each_pair's_order": {"agree": 1, "disagree": 0}, "mean_difference": -0.005, "mean_absolute_difference_as_percent_of_the_mean_size": 1.8, "mean_absolute_difference_in_changes_between_members_as_percent_of_their_mean_size": 7.6}, "RPBE against r²SCAN+rVV10": {"on_each_member's_sign": {"agree": 2, "disagree": 0}, "on_each_pair's_order": {"agree": 1, "disagree": 0}, "mean_difference": 1.23, "mean_absolute_difference_as_percent_of_the_mean_size": 64.4, "mean_absolute_difference_in_changes_between_members_as_percent_of_their_mean_size": 6.5}}}, {"quantity": "the reaction energy, in eV", "methods_and_checks": ["Plane-wave PAW DFT on slabs in the DFT code, with no zero-point terms. A learned potential proposed the structures, r²SCAN+rVV10 converged them, and any other method is a single point on those. This sort of step missed our check against measurements. Against 4 measured apparent activation energies, of silanes with silica's OH and of water with Al–CH₃, with zero-point terms added, r²SCAN+rVV10 was off by 0.27 eV on average (31% of their mean size), and too low in 2. On the same structures the error was 0.26 eV (30%) in HSE06-D3(BJ), 0.28 eV (33%) in rev-vdW-DF2, 0.48 eV (56%) in RPBE. Of 5 differences over 0.3 eV between those cases, r²SCAN+rVV10 had the right sign in 3, and was off by 0.45 eV (55%) on average. One reference was measured in supercritical CO₂, and one is our slope through two measured rates. No barrier of a metal precursor, or on a nitride, was checked. As a rough test of energies, one molecule's ligand exchanges in r²SCAN+rVV10 released this share of a whole cycle's measured heat, which includes the film's condensation: 72% for Al₂O₃. RPBE has no dispersion term, so can put a state that dispersion binds, as it does a large adsorbed molecule, far too high. The methods' agreement is therefore also counted without it. A value “on a cluster” is a hybrid's on the slab, corrected to the named method on a cluster that is cut from it, and so isn't independent of that hybrid's."], "members": [{"member": "Al (monomer)", "r²SCAN+rVV10": -1.25, "CCSD(T) on a cluster": -1.32, "HSE06-D3(BJ)": -1.29, "rev-vdW-DF2": -1.13, "RPBE": -0.43, "ωB97M-V": -1.3}, {"member": "B", "r²SCAN+rVV10": -0.78, "CCSD(T) on a cluster": -0.88, "HSE06-D3(BJ)": -0.84, "rev-vdW-DF2": -0.75, "RPBE": -0.26, "ωB97M-V": -0.89}], "agreement": {"margin": 0.03, "all methods but CCSD(T) on a cluster and RPBE": {"on_each_member's_sign": {"agree": 2, "disagree": 0}, "on_each_pair's_order": {"agree": 1, "disagree": 0}}, "all methods": {"on_each_member's_sign": {"agree": 2, "disagree": 0}, "on_each_pair's_order": {"agree": 1, "disagree": 0}}, "HSE06-D3(BJ) against r²SCAN+rVV10": {"on_each_member's_sign": {"agree": 2, "disagree": 0}, "on_each_pair's_order": {"agree": 1, "disagree": 0}, "mean_difference": -0.05, "mean_absolute_difference_as_percent_of_the_mean_size": 4.9, "mean_absolute_difference_in_changes_between_members_as_percent_of_their_mean_size": 4.3}, "rev-vdW-DF2 against r²SCAN+rVV10": {"on_each_member's_sign": {"agree": 2, "disagree": 0}, "on_each_pair's_order": {"agree": 1, "disagree": 0}, "mean_difference": 0.075, "mean_absolute_difference_as_percent_of_the_mean_size": 7.4, "mean_absolute_difference_in_changes_between_members_as_percent_of_their_mean_size": 19.1}, "ωB97M-V against r²SCAN+rVV10": {"on_each_member's_sign": {"agree": 2, "disagree": 0}, "on_each_pair's_order": {"agree": 1, "disagree": 0}, "mean_difference": -0.08, "mean_absolute_difference_as_percent_of_the_mean_size": 7.9, "mean_absolute_difference_in_changes_between_members_as_percent_of_their_mean_size": 12.8}, "CCSD(T) on a cluster against r²SCAN+rVV10": {"on_each_member's_sign": {"agree": 2, "disagree": 0}, "on_each_pair's_order": {"agree": 1, "disagree": 0}, "mean_difference": -0.085, "mean_absolute_difference_as_percent_of_the_mean_size": 8.4, "mean_absolute_difference_in_changes_between_members_as_percent_of_their_mean_size": 6.4}, "RPBE against r²SCAN+rVV10": {"on_each_member's_sign": {"agree": 2, "disagree": 0}, "on_each_pair's_order": {"agree": 1, "disagree": 0}, "mean_difference": 0.67, "mean_absolute_difference_as_percent_of_the_mean_size": 66.0, "mean_absolute_difference_in_changes_between_members_as_percent_of_their_mean_size": 63.8}}}]}